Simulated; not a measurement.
{"formula": "NbNiRhGa", "space_group": "I-4m2", "property": "electric field gradients and quadrupole couplings", "method": {"name": "r²SCAN", "program": "our DFT code", "known_error": "In our tests on 74 crystals, none a known magnet or with a U, 83 quadrupole couplings lay typically 10% from the measured ones, but small ones can be far off, and in four salts with nearly degenerate d orbitals Fe's Mössbauer splittings were mostly 1.6 to 3 times too large."}, "notes": ["The gradients are for atoms at rest. Vzz is the tensor's principal value of largest size. A coupling is the size of eQVzz/h, for the isotope's tabulated quadrupole moment Q (Stone, IAEA, INDC(NDS)-0833, 2021).", "The gradient at Ni is less sure than the known error says. In our repeats of gradients over 0.3 × 10²¹ V/m² that passed our other checks, our DFT code's and VASP's sizes differed by over a quarter at 17 of 48 sites of Ni and 12 of 44 of Ir, against 4% of all others.", "The gradients are those of the magnetic state, whose order, uneven filling of the orbitals or slight distortion can give a site a gradient or an asymmetry that the structure's symmetry forbids. Where it makes a site's atoms differ, the largest is given. An NQR line leaves out the hyperfine field of that order, which would split it.", "The remaining notes are on the crystal's structure and ground state.", "r²SCAN can give a metal moments that are too large, or that the real one lacks, and can choose the wrong order."], "caution": "Some of these results are doubtful; see the notes after them.", "structure": {"cell": {"a": 3.984, "c": 7.081}, "sites": [["Nb", "2a", 0, 0, 0], ["Ni", "2c", 0, 0.5, 0.25], ["Rh", "2d", 0, 0.5, 0.75], ["Ga", "2b", 0, 0, 0.5]], "relaxed_in": "r²SCAN", "starting_structure": "a calculated one from the Alexandria database"}, "values": {"sites": {"Nb": {"Vzz_1e21_V_per_m2": 3.87, "asymmetry": 0.0, "isotope": "93Nb", "quadrupole_coupling_size_MHz": 30.0, "highest_NQR_line_MHz": 4.99}, "Ni": {"Vzz_1e21_V_per_m2": -3.94, "asymmetry": 0.0, "isotope": "61Ni", "quadrupole_coupling_size_MHz": 15.4, "highest_NQR_line_MHz": 7.72}, "Rh": {"Vzz_1e21_V_per_m2": -2.87, "asymmetry": 0.0}, "Ga": {"Vzz_1e21_V_per_m2": 4.97, "asymmetry": 0.0, "Vzz_axis": "along c", "isotope": "69Ga", "quadrupole_coupling_size_MHz": 20.6, "highest_NQR_line_MHz": 10.3}}}, "ground_state": {"method": "r²SCAN", "program": "our DFT code", "energy_above_hull_meV_per_atom": 56, "magnetic_order": "ferromagnetic"}, "notes_on_the_results": {"notes": ["By Löwdin's projections, Ga's p orbital along the axis of Vzz holds 0.84 electrons, and the two across it 0.90 each on average. These counts move charge from anions to cations, so they compare only between sites with like neighbours, and to about 0.03 electron. In our tests an imbalance of under 0.2 electron followed the gradient poorly.", "At Nb, Ni and Rh, a coarser mesh of k-points may change the gradient by up to a quarter, or by 0.04 × 10²¹ V/m² where it is small."]}, "run_times": {"this_property": ["Our DFT code, r²SCAN single point with electric field gradients, 2 runs (4 atoms, spin-polarised): 64 s (7,776 k-points) and 2.2 min (18,000 k-points) on 16 vCPUs (AMD EPYC).", "Our DFT code, r²SCAN single point (4 atoms, 3,888 k-points, spin-polarised): 2.3 min on 4 vCPUs (AMD EPYC).", "Together these used 61 vCPU-minutes."]}}